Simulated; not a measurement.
{"formula": "K3BN2", "space_group": "R-3c", "property": "refractive index and optical absorption", "method": {"name": "r²SCAN by independent particles, moved to HSE06's gap, without excitons, local fields, phonons or spin–orbit coupling", "program": "dft", "known_error": "In our tests on 54 crystals with direct gaps over 1.2 eV, it missed the refractive index measured below the gap by 3% on average, while Abbe numbers were about a quarter too high, and absorption near the edge was often only half the measured."}, "notes": ["Local fields, which are strong in a molecule or a molecular ion, would lower the index most along its bonds, and can halve the birefringence.", "The onsets share the error of HSE06's gap. In our tests on 150 semiconductors to which it gave 1 to 4 eV, HSE06 missed the measured gap by 0.3 eV on average, and was up to about 1 eV too narrow in ionic ones.", "The remaining notes are on the crystal's structure and ground state.", "The gap in r²SCAN is typically 20 to 30% too narrow, by our tests."], "structure": {"cell": {"a": 7.702, "c": 13.379}, "sites": [["K", "18e", 0.2676, 0, 0.25], ["B", "6b", 0, 0, 0], ["N", "12c", 0, 0, 0.101]], "relaxed_in": "r²SCAN", "starting_structure": "a calculated one from the Alexandria database"}, "values": {"refractive_index_at_long_wavelengths": 1.79, "electronic_permittivity": 3.19, "refractive_index_at_589_nm": 1.84, "refractive_index_at_589_nm_by_polarisation": {"across c": 1.77, "along c": 1.96}, "birefringence_at_long_wavelengths": 0.168, "birefringence_at_589_nm": 0.185, "abbe_number": 21, "onset_of_direct_absorption_at_1_per_μm_eV": 3.71, "onset_above_band_gap_eV": 0.8, "onset_of_direct_absorption_at_10_per_μm_eV": 4.97, "direct_absorption_at_589_nm_per_μm": 0, "efficiency_of_an_ideal_solar_cell_0.5_μm_thick_by_direct_absorption_percent": 1.1}, "ground_state": {"method": "r²SCAN", "program": "dft", "energy_above_hull_meV_per_atom": 0, "magnetic_order": "none"}, "notes_on_the_results": {"notes": ["Every transition is moved up by 0.65 eV, which makes the least direct gap 2.97 eV, as in HSE06. The band gap in HSE06 is 2.91 eV, and without phonons nothing is absorbed between the two.", "The transition across r²SCAN's least direct gap, at Γ, is forbidden or nearly so: its Kane energy 2|p|²/m is under 0.01 eV. The first transition at that point whose mean Kane energy is 1 eV or more lies 1.92 eV higher.", "Direct absorption that is under 1 per μm, but can still matter in a thick piece, begins at the least direct gap of 2.97 eV.", "The polarisations' onsets lie close together: their spread, from where one reaches 1 per μm to where all do, is 0.04 eV.", "Up to 10 eV, the mean ε₂, smoothed by 0.1 eV, has peaks of 5.5 at 5.6 eV, 4.3 at 6.5 eV, 3.1 at 7.9 eV and 2.8 at 8.7 eV.", "Sunlight (AM1.5G) offers 2.4 mA/cm² above the band gap of 2.91 eV, of which a film 500 nm thick on a mirror, with no reflection at its front, absorbs 0.4 by direct transitions. With only the radiative loss of a perfect absorber with that gap, a film's efficiency would be 1.1%."]}, "run_times": {"this_property": ["HSE06 single point with band energies (12 atoms, 50 k-points, bands at 2 k-points): 11 s on 16 vCPUs (AMD EPYC).", "r²SCAN single point with independent-particle optics (12 atoms, 80 k-points, 85 bands, k·p interpolation between the k-points): 33 s on 4 vCPUs (Intel Xeon).", "r²SCAN single point with independent-particle optics (12 atoms, 80 k-points, 1 k-point for the optics, 20 empty bands): 14 s on 4 vCPUs (Intel Xeon).", "Together these used 6.1 vCPU-minutes."]}}